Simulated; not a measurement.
{"formula": "Ca3Zr3WN8", "space_group": "R-3m", "property": "spin–orbit splittings at the band edges", "method": {"name": "r²SCAN with spin–orbit coupling", "program": "dft", "known_error": "In our tests on 11 semiconductors with no atom heavier than tellurium, r²SCAN's split-off energies were typically 5% under the measured ones (in Carrier and Wei, arXiv:cond-mat/0403409), while its gaps are usually too narrow, and its spin splittings have had only one test against measurement (Sakano et al., arXiv:1205.3005)."}, "notes": ["The bands, and so the gap, were made self-consistent with spin–orbit coupling, with no atom moved.", "The crystal has an inversion, which with time reversal keeps every level twofold, so no band's spins are split."], "structure": {"cell": {"a": 6.464, "c": 16.846}, "sites": [["Ca", "9d", 0.5, 0, 0.5], ["Zr", "9e", 0.5, 0, 0], ["W", "3a", 0, 0, 0], ["N", "6c", 0, 0, 0.2621], ["N", "18h", 0.1543, 0.8457, 0.0664]], "relaxed_in": "r²SCAN", "starting_structure": "a calculated one from the Alexandria database"}, "values": {"r²SCAN_gap_without_the_coupling_eV": 0.75, "r²SCAN_gap_with_the_coupling_eV": 0.72, "valence_top_at": "Γ", "conduction_bottom_at": "Γ", "valence_spin_splitting_meV": 0, "valence_spin_splitting_coefficient_α_eV_Å": 0, "conduction_spin_splitting_meV": 0, "conduction_spin_splitting_coefficient_α_eV_Å": 0}, "ground_state": {"method": "r²SCAN", "program": "dft", "energy_above_hull_meV_per_atom": 50, "magnetic_order": "none"}, "notes_on_the_results": {"notes": ["Without the coupling, neither edge is a threefold level that lies clear of the other bands, so no split-off energy is given.", "The remaining notes are on the crystal's structure and ground state.", "At its size, the gap in r²SCAN is typically 20 to 40% too narrow, by our tests, and can be under half the real one."]}, "run_times": {"this_property": ["r²SCAN+SOC single point with band energies (15 atoms, 108 k-points, with a search for the band edges over many further k-points): 12 s on 16 vCPUs (AMD EPYC)."]}}